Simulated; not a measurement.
{"series": "Responses to fields and strains: AlN with n Er on cation sites, in a cell of 48 formula units, stress-free", "what_changes": "the number n", "about": "These values are gathered from the members' own records, and the series may have further members that aren't given here. A pair of members is compared in the methods that have both. The methods disagree on it if two put it in opposite orders, each by more than any stated margin, and it's otherwise too close to tell if one is within that margin. Signs are counted likewise. A percentage is null where the mean size is within the margin. Agreement between methods doesn't show that they're right.", "quantities": [{"quantity": "the wurtzite phase's static permittivity along c", "methods_and_checks": ["DFT, for one domain at 0 K, from structures that the learned potential PET-MAD proposed. Each functional has its own relaxations. Against measurements, the static permittivity of stress-free cells in r²SCAN+rVV10 had errors of −35 to +15% (9 values) in AlN and its alloys."], "members": [{"member": "n = 0 (Al48N48)", "r²SCAN+rVV10": 9.15, "r²SCAN": 9.17, "PBEsol": 9.79, "LDA": 9.53, "HSE06": 9.15}, {"member": "n = 2 (Al46Er2N48)", "r²SCAN+rVV10": 9.55, "r²SCAN": 9.58, "PBEsol": 10.21, "LDA": 9.95, "HSE06": 9.55}, {"member": "n = 4 (Al44Er4N48)", "r²SCAN+rVV10": 10.09, "r²SCAN": 10.12, "PBEsol": 10.78, "LDA": 10.51, "HSE06": 10.09}, {"member": "n = 8 (Al40Er8N48)", "r²SCAN+rVV10": 11.01, "r²SCAN": 11.05, "PBEsol": 11.73, "LDA": 11.45, "HSE06": 11.02}, {"member": "n = 12 (Al36Er12N48)", "r²SCAN+rVV10": 11.92, "r²SCAN": 11.97, "PBEsol": 12.68, "LDA": 12.41, "HSE06": 11.94}, {"member": "n = 16 (Al32Er16N48)", "r²SCAN+rVV10": 12.82, "r²SCAN": 12.87, "PBEsol": 13.58, "LDA": 13.28, "HSE06": 12.89}, {"member": "n = 20 (Al28Er20N48)", "r²SCAN+rVV10": 13.23, "r²SCAN": 13.24, "PBEsol": 13.98, "LDA": 13.72, "HSE06": 13.21}, {"member": "n = 24 (Al24Er24N48)", "r²SCAN+rVV10": 14.88, "r²SCAN": 14.82, "PBEsol": 15.72, "LDA": 15.47, "HSE06": 14.9}], "agreement": {"margin": 0.05, "all methods": {"on_each_member's_sign": {"agree": 8, "disagree": 0}, "on_each_pair's_order": {"agree": 28, "disagree": 0}}, "r²SCAN against r²SCAN+rVV10": {"on_each_member's_sign": {"agree": 8, "disagree": 0}, "on_each_pair's_order": {"agree": 28, "disagree": 0}, "mean_difference": 0.0212, "mean_absolute_difference_as_percent_of_the_mean_size": 0.3, "mean_absolute_difference_in_changes_between_members_as_percent_of_their_mean_size": 1.5}, "PBEsol against r²SCAN+rVV10": {"on_each_member's_sign": {"agree": 8, "disagree": 0}, "on_each_pair's_order": {"agree": 28, "disagree": 0}, "mean_difference": 0.727, "mean_absolute_difference_as_percent_of_the_mean_size": 6.3, "mean_absolute_difference_in_changes_between_members_as_percent_of_their_mean_size": 3.2}, "LDA against r²SCAN+rVV10": {"on_each_member's_sign": {"agree": 8, "disagree": 0}, "on_each_pair's_order": {"agree": 28, "disagree": 0}, "mean_difference": 0.459, "mean_absolute_difference_as_percent_of_the_mean_size": 4.0, "mean_absolute_difference_in_changes_between_members_as_percent_of_their_mean_size": 3.2}, "HSE06 against r²SCAN+rVV10": {"on_each_member's_sign": {"agree": 8, "disagree": 0}, "on_each_pair's_order": {"agree": 28, "disagree": 0}, "mean_difference": 0.0125, "mean_absolute_difference_as_percent_of_the_mean_size": 0.2, "mean_absolute_difference_in_changes_between_members_as_percent_of_their_mean_size": 1.2}}}, {"quantity": "the wurtzite phase's e33, in C/m²", "methods_and_checks": ["DFT, for one domain at 0 K, from structures that the learned potential PET-MAD proposed. Each functional has its own relaxations. Against measurements, the constants e of stress-free cells in r²SCAN+rVV10 had errors of −13 to +24% (14 values) in AlN and its alloys."], "members": [{"member": "n = 0 (Al48N48)", "r²SCAN+rVV10": 1.51, "r²SCAN": 1.46, "PBEsol": 1.59, "LDA": 1.64, "HSE06": 1.53}, {"member": "n = 2 (Al46Er2N48)", "r²SCAN+rVV10": 1.57, "r²SCAN": 1.53, "PBEsol": 1.65, "LDA": 1.72, "HSE06": 1.6}, {"member": "n = 4 (Al44Er4N48)", "r²SCAN+rVV10": 1.69, "r²SCAN": 1.64, "PBEsol": 1.78, "LDA": 1.84, "HSE06": 1.71}, {"member": "n = 8 (Al40Er8N48)", "r²SCAN+rVV10": 1.79, "r²SCAN": 1.74, "PBEsol": 1.89, "LDA": 1.96, "HSE06": 1.81}, {"member": "n = 12 (Al36Er12N48)", "r²SCAN+rVV10": 1.93, "r²SCAN": 1.87, "PBEsol": 2.04, "LDA": 2.12, "HSE06": 1.93}, {"member": "n = 16 (Al32Er16N48)", "r²SCAN+rVV10": 2.09, "r²SCAN": 2.02, "PBEsol": 2.19, "LDA": 2.26, "HSE06": 2.08}, {"member": "n = 20 (Al28Er20N48)", "r²SCAN+rVV10": 2.23, "r²SCAN": 2.14, "PBEsol": 2.31, "LDA": 2.4, "HSE06": 2.22}, {"member": "n = 24 (Al24Er24N48)", "r²SCAN+rVV10": 2.64, "r²SCAN": 2.53, "PBEsol": 2.74, "LDA": 2.86, "HSE06": 2.61}], "agreement": {"margin": 0.015, "all methods": {"on_each_member's_sign": {"agree": 8, "disagree": 0}, "on_each_pair's_order": {"agree": 28, "disagree": 0}}, "r²SCAN against r²SCAN+rVV10": {"on_each_member's_sign": {"agree": 8, "disagree": 0}, "on_each_pair's_order": {"agree": 28, "disagree": 0}, "mean_difference": -0.065, "mean_absolute_difference_as_percent_of_the_mean_size": 3.4, "mean_absolute_difference_in_changes_between_members_as_percent_of_their_mean_size": 6.1}, "PBEsol against r²SCAN+rVV10": {"on_each_member's_sign": {"agree": 8, "disagree": 0}, "on_each_pair's_order": {"agree": 28, "disagree": 0}, "mean_difference": 0.0925, "mean_absolute_difference_as_percent_of_the_mean_size": 4.8, "mean_absolute_difference_in_changes_between_members_as_percent_of_their_mean_size": 3.0}, "LDA against r²SCAN+rVV10": {"on_each_member's_sign": {"agree": 8, "disagree": 0}, "on_each_pair's_order": {"agree": 28, "disagree": 0}, "mean_difference": 0.169, "mean_absolute_difference_as_percent_of_the_mean_size": 8.7, "mean_absolute_difference_in_changes_between_members_as_percent_of_their_mean_size": 7.1}, "HSE06 against r²SCAN+rVV10": {"on_each_member's_sign": {"agree": 8, "disagree": 0}, "on_each_pair's_order": {"agree": 28, "disagree": 0}, "mean_difference": 0.005, "mean_absolute_difference_as_percent_of_the_mean_size": 0.9, "mean_absolute_difference_in_changes_between_members_as_percent_of_their_mean_size": 5.4}}}, {"quantity": "the wurtzite phase's d33 with its plane clamped, in pm/V", "methods_and_checks": ["DFT, for one domain at 0 K, from structures that the learned potential PET-MAD proposed. Each functional has its own relaxations. Against measurements, the constants d of stress-free cells in r²SCAN+rVV10 had errors of −22 to +28% (9 values) in AlN and its alloys."], "members": [{"member": "n = 0 (Al48N48)", "r²SCAN+rVV10": 3.92, "r²SCAN": 3.81, "PBEsol": 4.48, "LDA": 4.43, "HSE06": 4.02}, {"member": "n = 2 (Al46Er2N48)", "r²SCAN+rVV10": 4.41, "r²SCAN": 4.28, "PBEsol": 5.04, "LDA": 5.0, "HSE06": 4.53}, {"member": "n = 4 (Al44Er4N48)", "r²SCAN+rVV10": 5.12, "r²SCAN": 4.97, "PBEsol": 5.87, "LDA": 5.83, "HSE06": 5.25}, {"member": "n = 8 (Al40Er8N48)", "r²SCAN+rVV10": 6.13, "r²SCAN": 5.94, "PBEsol": 7.08, "LDA": 7.03, "HSE06": 6.27}, {"member": "n = 12 (Al36Er12N48)", "r²SCAN+rVV10": 7.29, "r²SCAN": 7.08, "PBEsol": 8.44, "LDA": 8.38, "HSE06": 7.37}, {"member": "n = 16 (Al32Er16N48)", "r²SCAN+rVV10": 9.02, "r²SCAN": 8.72, "PBEsol": 10.34, "LDA": 10.24, "HSE06": 9.11}, {"member": "n = 20 (Al28Er20N48)", "r²SCAN+rVV10": 11.14, "r²SCAN": 10.66, "PBEsol": 12.57, "LDA": 12.51, "HSE06": 11.26}, {"member": "n = 24 (Al24Er24N48)", "r²SCAN+rVV10": 15.07, "r²SCAN": 14.38, "PBEsol": 17.12, "LDA": 17.02, "HSE06": 15.1}], "agreement": {"margin": 0.05, "all methods": {"on_each_member's_sign": {"agree": 8, "disagree": 0}, "on_each_pair's_order": {"agree": 28, "disagree": 0}}, "r²SCAN against r²SCAN+rVV10": {"on_each_member's_sign": {"agree": 8, "disagree": 0}, "on_each_pair's_order": {"agree": 28, "disagree": 0}, "mean_difference": -0.282, "mean_absolute_difference_as_percent_of_the_mean_size": 3.6, "mean_absolute_difference_in_changes_between_members_as_percent_of_their_mean_size": 5.0}, "PBEsol against r²SCAN+rVV10": {"on_each_member's_sign": {"agree": 8, "disagree": 0}, "on_each_pair's_order": {"agree": 28, "disagree": 0}, "mean_difference": 1.1, "mean_absolute_difference_as_percent_of_the_mean_size": 14.2, "mean_absolute_difference_in_changes_between_members_as_percent_of_their_mean_size": 13.1}, "LDA against r²SCAN+rVV10": {"on_each_member's_sign": {"agree": 8, "disagree": 0}, "on_each_pair's_order": {"agree": 28, "disagree": 0}, "mean_difference": 1.04, "mean_absolute_difference_as_percent_of_the_mean_size": 13.4, "mean_absolute_difference_in_changes_between_members_as_percent_of_their_mean_size": 12.6}, "HSE06 against r²SCAN+rVV10": {"on_each_member's_sign": {"agree": 8, "disagree": 0}, "on_each_pair's_order": {"agree": 28, "disagree": 0}, "mean_difference": 0.101, "mean_absolute_difference_as_percent_of_the_mean_size": 1.3, "mean_absolute_difference_in_changes_between_members_as_percent_of_their_mean_size": 0.9}}}, {"quantity": "the wurtzite phase's thickness coupling kt², in %", "methods_and_checks": ["DFT, for one domain at 0 K, from structures that the learned potential PET-MAD proposed. Each functional has its own relaxations. Against measurements, the coupling of stress-free cells in r²SCAN+rVV10 had errors of −4 to +94% (7 values) in AlN and its alloys."], "members": [{"member": "n = 0 (Al48N48)", "r²SCAN+rVV10": 6.8, "r²SCAN": 6.4, "PBEsol": 7.6, "LDA": 7.9, "HSE06": 7.1}, {"member": "n = 2 (Al46Er2N48)", "r²SCAN+rVV10": 7.6, "r²SCAN": 7.2, "PBEsol": 8.4, "LDA": 8.9, "HSE06": 7.9}, {"member": "n = 4 (Al44Er4N48)", "r²SCAN+rVV10": 8.8, "r²SCAN": 8.3, "PBEsol": 9.9, "LDA": 10.4, "HSE06": 9.2}, {"member": "n = 8 (Al40Er8N48)", "r²SCAN+rVV10": 10.1, "r²SCAN": 9.6, "PBEsol": 11.4, "LDA": 12.0, "HSE06": 10.4}, {"member": "n = 12 (Al36Er12N48)", "r²SCAN+rVV10": 11.8, "r²SCAN": 11.1, "PBEsol": 13.3, "LDA": 13.9, "HSE06": 11.9}, {"member": "n = 16 (Al32Er16N48)", "r²SCAN+rVV10": 14.2, "r²SCAN": 13.4, "PBEsol": 15.8, "LDA": 16.5, "HSE06": 14.2}, {"member": "n = 20 (Al28Er20N48)", "r²SCAN+rVV10": 17.5, "r²SCAN": 16.3, "PBEsol": 19.0, "LDA": 19.8, "HSE06": 17.6}, {"member": "n = 24 (Al24Er24N48)", "r²SCAN+rVV10": 23.2, "r²SCAN": 21.7, "PBEsol": 25.2, "LDA": 26.2, "HSE06": 23.0}], "agreement": {"margin": 0.15, "all methods": {"on_each_member's_sign": {"agree": 8, "disagree": 0}, "on_each_pair's_order": {"agree": 28, "disagree": 0}}, "r²SCAN against r²SCAN+rVV10": {"on_each_member's_sign": {"agree": 8, "disagree": 0}, "on_each_pair's_order": {"agree": 28, "disagree": 0}, "mean_difference": -0.75, "mean_absolute_difference_as_percent_of_the_mean_size": 6.0, "mean_absolute_difference_in_changes_between_members_as_percent_of_their_mean_size": 7.0}, "PBEsol against r²SCAN+rVV10": {"on_each_member's_sign": {"agree": 8, "disagree": 0}, "on_each_pair's_order": {"agree": 28, "disagree": 0}, "mean_difference": 1.33, "mean_absolute_difference_as_percent_of_the_mean_size": 10.6, "mean_absolute_difference_in_changes_between_members_as_percent_of_their_mean_size": 7.6}, "LDA against r²SCAN+rVV10": {"on_each_member's_sign": {"agree": 8, "disagree": 0}, "on_each_pair's_order": {"agree": 28, "disagree": 0}, "mean_difference": 1.95, "mean_absolute_difference_as_percent_of_the_mean_size": 15.6, "mean_absolute_difference_in_changes_between_members_as_percent_of_their_mean_size": 11.3}, "HSE06 against r²SCAN+rVV10": {"on_each_member's_sign": {"agree": 8, "disagree": 0}, "on_each_pair's_order": {"agree": 28, "disagree": 0}, "mean_difference": 0.163, "mean_absolute_difference_as_percent_of_the_mean_size": 1.7, "mean_absolute_difference_in_changes_between_members_as_percent_of_their_mean_size": 3.6}}}, {"quantity": "the wurtzite phase's C33, in GPa", "methods_and_checks": ["DFT, for one domain at 0 K, from structures that the learned potential PET-MAD proposed. Each functional has its own relaxations. Against measurements, the stiffness of stress-free cells in r²SCAN+rVV10 had errors of −16 to +14% (19 values) in AlN and its alloys."], "members": [{"member": "n = 0 (Al48N48)", "r²SCAN+rVV10": 384.0, "r²SCAN": 384.0, "PBEsol": 354.0, "LDA": 371.0, "HSE06": 381.0}, {"member": "n = 2 (Al46Er2N48)", "r²SCAN+rVV10": 357.0, "r²SCAN": 356.0, "PBEsol": 328.0, "LDA": 343.0, "HSE06": 353.0}, {"member": "n = 4 (Al44Er4N48)", "r²SCAN+rVV10": 330.0, "r²SCAN": 330.0, "PBEsol": 303.0, "LDA": 317.0, "HSE06": 326.0}, {"member": "n = 8 (Al40Er8N48)", "r²SCAN+rVV10": 293.0, "r²SCAN": 292.0, "PBEsol": 267.0, "LDA": 279.0, "HSE06": 289.0}, {"member": "n = 12 (Al36Er12N48)", "r²SCAN+rVV10": 265.0, "r²SCAN": 264.0, "PBEsol": 242.0, "LDA": 253.0, "HSE06": 262.0}, {"member": "n = 16 (Al32Er16N48)", "r²SCAN+rVV10": 231.0, "r²SCAN": 231.0, "PBEsol": 211.0, "LDA": 221.0, "HSE06": 228.0}, {"member": "n = 20 (Al28Er20N48)", "r²SCAN+rVV10": 200.0, "r²SCAN": 201.0, "PBEsol": 184.0, "LDA": 192.0, "HSE06": 197.0}, {"member": "n = 24 (Al24Er24N48)", "r²SCAN+rVV10": 175.0, "r²SCAN": 176.0, "PBEsol": 160.0, "LDA": 168.0, "HSE06": 173.0}], "agreement": {"margin": 1.5, "all methods": {"on_each_member's_sign": {"agree": 8, "disagree": 0}, "on_each_pair's_order": {"agree": 28, "disagree": 0}}, "r²SCAN against r²SCAN+rVV10": {"on_each_member's_sign": {"agree": 8, "disagree": 0}, "on_each_pair's_order": {"agree": 28, "disagree": 0}, "mean_difference": -0.125, "mean_absolute_difference_as_percent_of_the_mean_size": 0.2, "mean_absolute_difference_in_changes_between_members_as_percent_of_their_mean_size": 1.0}, "PBEsol against r²SCAN+rVV10": {"on_each_member's_sign": {"agree": 8, "disagree": 0}, "on_each_pair's_order": {"agree": 28, "disagree": 0}, "mean_difference": -23.2, "mean_absolute_difference_as_percent_of_the_mean_size": 8.3, "mean_absolute_difference_in_changes_between_members_as_percent_of_their_mean_size": 7.5}, "LDA against r²SCAN+rVV10": {"on_each_member's_sign": {"agree": 8, "disagree": 0}, "on_each_pair's_order": {"agree": 28, "disagree": 0}, "mean_difference": -11.4, "mean_absolute_difference_as_percent_of_the_mean_size": 4.1, "mean_absolute_difference_in_changes_between_members_as_percent_of_their_mean_size": 3.5}, "HSE06 against r²SCAN+rVV10": {"on_each_member's_sign": {"agree": 8, "disagree": 0}, "on_each_pair's_order": {"agree": 28, "disagree": 0}, "mean_difference": -3.25, "mean_absolute_difference_as_percent_of_the_mean_size": 1.2, "mean_absolute_difference_in_changes_between_members_as_percent_of_their_mean_size": 0.9}}}]}